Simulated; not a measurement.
{"formula": "C18H34N4O10U", "space_group": "P-1", "property": "orbital make-up of the electronic states", "method": {"name": "r²SCAN+rVV10, with Löwdin's projections of the states", "program": "our DFT code", "known_error": "In our tests on 61 crystals, our DFT code and VASP agreed within 0.05 eV on a centre and 1 point on a share nine times in ten, but another choice of orbitals often changes a share by 10 to 60% of itself, and typically moves a centre by 0.1 eV, or by 0.3 for an early metal's d and 0.7 for a metal's p."}, "notes": ["Our DFT code projects the states on free atoms' orbitals, made orthogonal by Löwdin's method, and our own script averages over energy, so counts and shares are approximate.", "A shell's centre is the mean energy of the middle 80% of its filled states, over all its element's atoms, and its marks are the means around their 10% and 90% points. Its count includes its share of the bonds, so a formally empty shell has one too.", "What a shell has below the lowest energy that is counted, as in the 2s bands of N, O and F, is left out, so its count can be short.", "Energies are from the valence-band top, and states are counted down to −12 eV. A shell may have gaps between its marks, so its centre is a mean and needn't be a level. Weight in a distant band can pull a mark far out, and the centre too.", "In reality the 5f states of U are much changed by spin–orbit coupling and by correlation, which are left out, so their figures are only a rough guide.", "The shares of the highest filled and the lowest empty state are means over any states that are degenerate with them. Those within 0.3 eV can differ, since a flatter band nearby can outweigh that state.", "The rest of the states lies in shells that aren't named, such as most elements' outer s, or in no orbital, as between the atoms. Most metals' empty p shells aren't projected on, so their neighbours' counts and shares take in part of that weight.", "The d shell of U is wide enough to take in part of the neighbours' states, so its weight in the filled states can be too high.", "The remaining notes are on the crystal's structure and ground state.", "In a crystal of molecules, the gap in r²SCAN+rVV10 was typically 35 to 45% narrower than by G₀W₀ in our tests.", "With spin–orbit coupling a gap in r²SCAN+rVV10 is usually too narrow, so it needn't be nearer the real one than the gap without."], "structure": {"cell": {"a": 7.121, "b": 8.916, "c": 10.146, "alpha": 105.45, "beta": 102.95, "gamma": 98.11}, "sites": [["N", "2i", 0.2312, 0.2458, 0.2712], ["N", "2i", 0.2773, 0.3022, 0.7609], ["H", "2i", 0.0262, 0.7142, 0.5017], ["H", "2i", 0.0832, 0.8642, 0.4247], ["H", "2i", 0.1081, 0.6723, 0.2111], ["H", "2i", 0.1111, 0.5202, 0.2902], ["H", "2i", 0.1419, 0.6225, 0.9538], ["H", "2i", 0.1903, 0.4497, 0.9982], ["H", "2i", 0.1827, 0.6548, 0.7272], ["H", "2i", 0.2137, 0.4985, 0.5891], ["H", "2i", 0.2649, 0.7621, 0.4822], ["H", "2i", 0.2851, 0.9445, 0.7389], ["H", "2i", 0.3823, 0.5856, 0.9779], ["H", "2i", 0.3737, 0.8864, 0.2981], ["H", "2i", 0.4228, 0.3273, 0.6056], ["H", "2i", 0.4105, 0.5955, 0.7439], ["H", "2i", 0.3966, 0.0534, 0.5713], ["H", "2i", 0.4717, 0.0781, 0.8836], ["H", "2i", 0.4224, 0.6174, 0.2191], ["U", "1a", 0, 0, 0], ["C", "2i", 0.0481, 0.6239, 0.2847], ["C", "2i", 0.1082, 0.7479, 0.4313], ["C", "2i", 0.1762, 0.4388, 0.7792], ["C", "2i", 0.2255, 0.5289, 0.9378], ["C", "2i", 0.2352, 0.1802, 0.8088], ["C", "2i", 0.2511, 0.5521, 0.704], ["C", "2i", 0.3694, 0.0671, 0.7818], ["C", "2i", 0.4497, 0.2964, 0.7038], ["C", "2i", 0.4724, 0.1235, 0.6812], ["O", "2i", 0.1021, 0.1656, 0.8706], ["O", "2i", 0.135, 0.1127, 0.2679], ["O", "2i", 0.2088, 0.9133, 0.9918], ["O", "2i", 0.2224, 0.2645, 0.1498], ["O", "2i", 0.3238, 0.3484, 0.3812]], "relaxed_in": "r²SCAN+rVV10", "starting_structure": "a measured one from the Crystallography Open Database"}, "values": {"filled_shells": {"N 2p": {"electrons_per_atom": 2.6, "centre_eV": -6.05, "lower_mark_eV": -9.3, "upper_mark_eV": -0.3}, "H 1s": {"electrons_per_atom": 0.7, "centre_eV": -4.4, "lower_mark_eV": -10.0, "upper_mark_eV": -1.8}, "U 6d": {"electrons_per_atom": 1.7, "centre_eV": -4.06, "lower_mark_eV": -8.1, "upper_mark_eV": -2.1}, "U 5f": {"electrons_per_atom": 2.6, "centre_eV": -2.04, "lower_mark_eV": -4.3, "upper_mark_eV": -0.8}, "C 2p": {"electrons_per_atom": 3.0, "centre_eV": -3.99, "lower_mark_eV": -7.7, "upper_mark_eV": -1.8}, "O 2p": {"electrons_per_atom": 4.4, "centre_eV": -3.29, "lower_mark_eV": -8.2, "upper_mark_eV": -1.0}}, "shares_within_0.3_eV_of_the_valence_band_top_percent": {"N 2p": 38, "C 2p": 23, "O 2p": 22, "H 1s": 13, "U 5f": 1, "the rest": 2}, "shares_within_0.3_eV_of_the_conduction_band_bottom_percent": {"U 5f": 96, "O 2p": 2, "N 2p": 1, "C 2p": 1, "the rest": 1}, "shares_of_the_highest_filled_state_percent": {"N 2p": 36, "C 2p": 24, "O 2p": 24, "H 1s": 13, "the rest": 2}, "shares_of_the_lowest_empty_state_percent": {"U 5f": 97, "O 2p": 2, "N 2p": 1}}, "ground_state": {"method": "r²SCAN+rVV10", "program": "our DFT code", "energy_above_hull_meV_per_atom": 236, "magnetic_order": "none"}, "notes_on_the_results": {"notes": ["The remaining notes are on the crystal's structure and ground state.", "Its volume ends 6% smaller than in the measured structure from which it began. The calculation leaves out thermal and zero-point expansion."]}, "run_times": {"this_property": ["Our DFT code, r²SCAN+rVV10 single point with density of states (67 atoms, 36 k-points, 336-point k-mesh for the density of states): 2.8 min on 16 vCPUs (Intel Xeon)."]}}